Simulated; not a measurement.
{"formula": "La3Au2Zn9", "space_group": "Immm", "property": "electric field gradients and quadrupole couplings", "method": {"name": "r²SCAN", "program": "dft", "known_error": "These runs use's own PAW data, which differ from the ground state's."}, "notes": ["The gradients are for atoms at rest. Vzz is the tensor's principal value of largest size. A coupling is the size of eQVzz/h, for the isotope's tabulated quadrupole moment Q (Stone, IAEA, INDC(NDS)-0833, 2021). A site's number counts its element's sites in the structure's order.", "Spin–orbit coupling is left out, which can move the gradients at and beside Au. In our tests it moved some heavy elements' by next to nothing, and Bi's in Bi₂Se₃ by over half."], "caution": "Some of these results are doubtful; see the notes after them.", "values": {"sites": {"La1": {"Vzz_1e21_V_per_m2": -4.29, "asymmetry": 0.1, "isotope": "139La", "quadrupole_coupling_size_MHz": 21.4, "highest_NQR_line_MHz": 4.58}, "La2": {"Vzz_1e21_V_per_m2": 6.46, "asymmetry": 0.33, "isotope": "139La", "quadrupole_coupling_size_MHz": 32.2, "highest_NQR_line_MHz": 6.82}, "Au": {"Vzz_1e21_V_per_m2": 17.6, "asymmetry": 0.79, "Vzz_axis": "along b", "isotope": "197Au", "quadrupole_coupling_size_MHz": 232, "highest_NQR_line_MHz": 128}, "Zn1": {"Vzz_1e21_V_per_m2": -3.48, "asymmetry": 0.35, "isotope": "67Zn", "quadrupole_coupling_size_MHz": 10.3, "highest_NQR_line_MHz": 3.01}, "Zn2": {"Vzz_1e21_V_per_m2": 3.29, "asymmetry": 0.46, "isotope": "67Zn", "quadrupole_coupling_size_MHz": 9.71, "highest_NQR_line_MHz": 2.81}, "Zn3": {"Vzz_1e21_V_per_m2": -3.81, "asymmetry": 0.76, "isotope": "67Zn", "quadrupole_coupling_size_MHz": 11.2, "highest_NQR_line_MHz": 3.09}}}, "structure": {"cell": {"a": 4.481, "b": 9.057, "c": 13.444}, "sites": [["La", "2a", 0, 0, 0], ["La", "4i", 0, 0, 0.3028], ["Au", "4h", 0, 0.2054, 0.5], ["Zn", "2d", 0.5, 0, 0.5], ["Zn", "8l", 0, 0.2827, 0.1333], ["Zn", "8l", 0, 0.3594, 0.3328]], "relaxed_in": "r²SCAN", "starting_structure": "a calculated one from the Alexandria database"}, "ground_state": {"method": "r²SCAN", "program": "dft", "energy_above_hull_meV_per_atom": 48, "magnetic_order": "none"}, "notes_on_the_results": {"notes": ["By Löwdin's projections in the DFT code, Au's d orbitals hold 9.70 electrons, and dxy + dx²−y² − (dxz + dyz)/2 − dz² is 0.00, with z along the axis of Vzz. These counts move charge from anions to cations, so they compare only between sites with like neighbours, and to about 0.03 electron. A positive imbalance makes Vzz more positive, but uneven p orbitals, which aren't counted, often outweigh it.", "The gradient at Au is less sure than the known error says. Those of linear gold(I) were 11 to 38% too small, and those of square-planar gold(III) up to 1.9 mm/s off, most of all where the measured one is near zero.", "At La1, La2, Zn1, Zn2 and Zn3, a coarser mesh of k-points may change the gradient by up to a quarter, or by 0.04 × 10²¹ V/m² where it is small."]}, "run_times": {"this_property": ["r²SCAN single point with electric field gradients (14 atoms, 675 k-points): 2.1 min on 4 vCPUs (Intel Xeon).", "r²SCAN single point with electric field gradients on a coarser k-mesh as a check (14 atoms, 324 k-points): 57 s on 4 vCPUs (Intel Xeon).", "r²SCAN single point (14 atoms, 324 k-points): 21 s on 16 vCPUs (AMD EPYC).", "Together these used 18 vCPU-minutes."]}}